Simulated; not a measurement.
{"formula": "Sr3Pt7B2", "space_group": "R-3m", "property": "optical response and colour of a metal", "method": {"name": "r²SCAN", "program": "dft", "known_error": "In our tests on 21 metals, its reflectance near 633 nm missed the measured one by 4 percentage points in the median, but by 19 to 28 in copper, TiN and AuAl₂, and in an earlier test by 38 in VN."}, "notes": ["The spectrum is that of independent particles, without local fields or spin–orbit coupling. The free electrons' damping isn't calculated, but taken as 0.1 eV. The transitions between bands are smeared by 0.1 eV, and their lifetimes, which would smooth peaks and dips, are left out.", "A reflectance is a flat surface's at normal incidence, and the colour is that of its mirror reflection in daylight. They and ε are means over polarisations. The film is free-standing and has that mean ε, and the sunlight is AM1.5G. The sphere is far smaller than the wavelength, and a value for a range is a mean over photon energy.", "The lowest plasmon is taken as the first energy at which ε₁ rises through zero with an ε₂ under 2, or under 5 if that zero is sharp. The strongest peak of energy loss can lie far higher. Over 8 eV ε₁ often grazes zero, so the plasmon can be many eV wide, and another zero could have counted. Its energy hasn't been tested against measurement."], "structure": {"cell": {"a": 5.595, "c": 23.135}, "sites": [["Sr", "3a", 0, 0, 0], ["Sr", "6c", 0, 0, 0.1441], ["Pt", "3b", 0, 0, 0.5], ["Pt", "18h", 0.1647, 0.8353, 0.3979], ["B", "6c", 0, 0, 0.3304]], "relaxed_in": "r²SCAN", "starting_structure": "a calculated one, made by putting other elements into a structure from the Materials Project or the Crystallography Open Database and relaxing it with the learned potential PET-OMat"}, "values": {"unscreened_plasma_energy_of_free_electrons_eV": 3.12, "least_unscreened_plasma_energy_over_polarisations_eV": 2.47, "polarisation_of_plasmon_and_onset": "along c", "lowest_plasmon_eV": 22.16, "interband_onset_eV": null, "reflectance_percent": {"450 nm": 49, "550 nm": 55, "633 nm": 61, "650 nm": 62}, "permittivity_at_633_nm": {"ε1": -7.2, "ε2": 16}, "interband_ε2": {"0.5 eV": 45, "0.75 eV": 40, "1 eV": 47, "1.25 eV": 43, "1.5 eV": 31, "2 eV": 15, "3 eV": 9.7, "5 eV": 5.8}, "plasmonic_quality_−ε1/ε2_at_633_nm": 0.45, "colour_CIELAB": {"L*": 79, "a*": 2, "b*": 7, "C*": 7}, "sunlight_absorbed_by_an_opaque_piece_percent": 40, "daylight_through_a_10_nm_film_percent": 31, "width_of_hyperbolic_range_eV": 0.0, "absorption_of_a_small_sphere_in_water_um2_per_um3": {"400 to 700 nm": 21, "700 to 1350 nm": 3.9}, "mean_interband_ε2_from_800_to_2500_nm": 42}, "ground_state": {"method": "r²SCAN", "program": "dft", "energy_above_hull_meV_per_atom": 0, "magnetic_order": "none"}, "notes_on_the_results": {"notes": ["The free electrons' plasma energy is 3.12 eV (2.5 across c and 4.1 along c). The plasmon is given for light polarised along c, where the crystal conducts best. That polarisation's ε₁ first rises through zero at 0.82 eV, but with an ε₂ of 44 that is too damped to count as a plasmon. The lowest zero that is sharp, or has little loss, is the plasmon at 22.16 eV.", "Up to 8 eV, the mean ε₂ of the transitions between bands has a local peak of 50 at 1.1 eV. For light polarised along c, the ε₂ of the transitions between bands is already over 1 at 0.3 eV, the lowest energy that is looked at, so no onset is given. A clear window, in which it stays under 1 just above the plasmon, is looked for only where the plasmon lies under 5 eV.", "At 633 nm, by axis, ε is −3.7 + 17i across c and −14 + 15i along c. Depending on the polarisation, it reflects 55% across c and 71% along c, a contrast of 16 points.", "The absorption of a small sphere of it in water has no strong, clear peak between 0.5 and 5 eV, but rises to 61 μm² per μm³ by 5 eV. The sphere's plasmon needs ε₁ near −3.5 and a small ε₂.", "From 4.10 eV to 4.99 eV, ε₁ is negative for one polarisation and positive for another, and that is the widest of several such stretches. But to count as hyperbolic it has to be larger in size than ε₂ in both, and no such range is 0.05 eV wide. Within that stretch it comes nearest at 4.72 eV, where ε is 1.2 + 6.2i across c and −0.64 + 5.5i along c."]}, "run_times": {"this_property": ["r²SCAN single point with independent-particle optics (12 atoms, 320 k-points, 194 bands, k·p interpolation between the k-points): 2.5 min on 4 vCPUs (AMD EPYC)."]}}